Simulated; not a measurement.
{"formula": "C4H10N8O6Sr", "space_group": "P-1", "property": "relaxed structure and formation energy", "method": {"name": "r²SCAN+rVV10", "program": "dft", "known_error": "On molecular and organic crystals with hydrogen in our tests, none with a Hubbard U, it put 14 formation energies 0.1 eV per atom below their measured enthalpies, and made volumes 5% too small, on average. Its competing phases and elements may have used any of our builds. Put on one zero, their energies agreed within 0.13 meV per atom in nine of ten, but about one magnetic run in fifty ended in another state."}, "notes": ["The hull is built from a list of measured and predicted phases of these elements, in the same method. Most of those were relaxed by a learned potential and then loosely by DFT, which in a few left the potential's cell as it was.", "The formation energy leaves out zero-point energy, which matters with so much hydrogen.", "An organic compound can lie far above the hull and still keep, since its bonds change only over high barriers.", "The groups are judged by their atoms' distances, and leave out bonds to metals.", "A label such as C1 counts that element's sites, in the structure's order.", "The formation energy is relative to fcc Sr (ferromagnetic in r²SCAN+rVV10, unlike the real metal; the moments lower that metal by about 8 meV per Sr atom), graphite, O₂ molecules, N₂ molecules and H₂ molecules.", "Our list of phases has no other structure of this formula, so none was compared.", "The gap in r²SCAN+rVV10 is typically 20 to 30% too narrow, by our tests."], "structure": {"cell": {"a": 7.349, "b": 7.444, "c": 11.478, "alpha": 71.66, "beta": 85.15, "gamma": 65.03}, "sites": [["Sr", "2i", 0.1905, 0.2148, 0.4673], ["C", "2i", 0.0096, 0.6945, 0.0546], ["C", "2i", 0.1165, 0.2543, 0.7676], ["C", "2i", 0.4112, 0.4006, 0.9134], ["C", "2i", 0.4406, 0.667, 0.2547], ["O", "2i", -0.0102, 0.0837, 0.3549], ["O", "2i", 0.1761, 0.5532, 0.5079], ["O", "2i", 0.2303, 0.1657, 0.6965], ["O", "2i", 0.3185, 0.7585, 0.3223], ["O", "2i", 0.3857, 0.1502, 0.2781], ["O", "2i", 0.4384, 0.8261, 0.5132], ["N", "2i", 0.0428, 0.5609, 0.2561], ["N", "2i", 0.1177, 0.5342, 0.1447], ["N", "2i", 0.1402, 0.1657, 0.8973], ["N", "2i", 0.2814, 0.932, 0.0676], ["N", "2i", 0.2916, 0.9795, 0.9532], ["N", "2i", 0.311, 0.5566, 0.8188], ["N", "2i", 0.401, 0.5169, 0.7129], ["N", "2i", 0.4315, 0.7464, 0.1266], ["H", "2i", 0.0305, 0.7165, 0.9577], ["H", "2i", 0.1014, 0.81, 0.7142], ["H", "2i", 0.0975, -0.0099, 0.318], ["H", "2i", 0.2333, 0.6228, 0.4365], ["H", "2i", 0.2522, 0.5328, 0.5808], ["H", "2i", 0.3245, 0.2726, 0.2066], ["H", "2i", 0.412, 0.7938, 0.4415], ["H", "2i", 0.3779, 0.3849, 0.0085], ["H", "2i", 0.4184, 0.7235, 0.5862], ["H", "2i", 0.4786, 0.9366, 0.7381]], "relaxed_in": "r²SCAN+rVV10", "before_relaxation": {"source": "a measured one from the Crystallography Open Database", "space_group": "P-1", "cell": {"a": 7.603, "b": 7.714, "c": 11.324, "alpha": 73.48, "beta": 86.38, "gamma": 63.03}, "sites": [["Sr", "2i", 0.197, 0.2272, 0.4606], ["C", "2i", 0.0106, 0.6909, 0.0532], ["C", "2i", 0.1114, 0.2571, 0.7662], ["C", "2i", 0.4197, 0.3935, 0.916], ["C", "2i", 0.4318, 0.6676, 0.2542], ["O", "2i", 0.0029, 0.1087, 0.3471], ["O", "2i", 0.1707, 0.5569, 0.5075], ["O", "2i", 0.2219, 0.1663, 0.6928], ["O", "2i", 0.3086, 0.756, 0.3235], ["O", "2i", 0.3924, 0.1426, 0.2732], ["O", "2i", 0.4313, 0.8323, 0.5138], ["N", "2i", 0.0445, 0.5591, 0.2559], ["N", "2i", 0.1181, 0.5298, 0.1431], ["N", "2i", 0.1358, 0.1694, 0.8962], ["N", "2i", 0.2715, 0.936, 0.0666], ["N", "2i", 0.2872, 0.9807, 0.9537], ["N", "2i", 0.3179, 0.5495, 0.8228], ["N", "2i", 0.4102, 0.5144, 0.7147], ["N", "2i", 0.4218, 0.7492, 0.1268], ["H", "2i", 0.0299, 0.7087, 0.9677], ["H", "2i", 0.053, 0.805, 0.72], ["H", "2i", 0.088, 0.006, 0.33], ["H", "2i", 0.2143, 0.6352, 0.4374], ["H", "2i", 0.2555, 0.5181, 0.5827], ["H", "2i", 0.334, 0.226, 0.204], ["H", "2i", 0.387, 0.957, 0.476], ["H", "2i", 0.3901, 0.3797, 0], ["H", "2i", 0.405, 0.781, 0.583], ["H", "2i", 0.499, 0.947, 0.739]]}}, "values": {"formation_energy_eV_per_atom": -0.627, "energy_above_hull_meV_per_atom": 248, "cohesive_energy_eV_per_atom": 4.48, "band_gap_eV": 2.03, "gap_is_direct": false, "least_direct_gap_eV": 2.07, "density_g_per_cm3": 2.18, "volume_Å3_per_atom": 9.3, "magnetic_order": "none", "covalent_groups_of_non_metals_per_formula_unit": {"C4H2N8O2": 1, "H2O": 4}, "dimensions_of_bonding": 1, "is_polar": false, "nearest_neighbours_Å": {"O–H": 0.97, "C–H": 1.08, "C–O": 1.25, "N–N": 1.25, "C–N": 1.3, "Sr–O": 2.56}, "neighbours": {"Sr": "8 O (7 at 2.56 to 2.67 and 1 at 3.17 Å) and 1 N at 2.80 Å", "C1 and C3": "1 H at 1.08 Å and 2 N at 1.30 to 1.38 Å (N–C–N 109°)", "C2 and C4": "1 O at 1.25 Å and 2 N at 1.33 to 1.42 Å", "O1": "2 H at 0.98 Å (105° apart) and 2 Sr at 2.67 and 3.17 Å (Sr–O–Sr 115°)", "O2 and O6": "2 H at 0.98 to 0.99 Å (106° apart) and 2 Sr at 2.56 to 2.66 Å (Sr–O–Sr 109 to 110°)", "O3": "1 C at 1.25 Å and 1 Sr at 2.56 Å", "O4": "1 C at 1.25 Å", "O5": "2 H at 0.97 and 0.98 Å (110° apart) and 1 Sr at 2.56 Å", "N1": "1 C at 1.34 Å, 1 N at 1.39 Å (C–N–N 108°) and 1 Sr at 2.80 Å", "N2, N6 and N7": "1 C at 1.30 to 1.33 Å and 1 N at 1.39 Å (C–N–N 108 to 110°)", "N3 and N8": "1 N at 1.35 Å and 2 C at 1.37 to 1.42 Å", "N4 and N5": "2 N at 1.25 to 1.35 Å (111 to 112° apart)", "H1 and H8": "1 C at 1.08 Å", "H2, H5, H6 and H9": "1 O at 0.98 to 0.99 Å, facing 1 N at 1.80 to 1.95 Å (O–H···N 147 to 175°)", "H3 and H10": "1 O at 0.97 to 0.98 Å, facing 1 O at 1.79 to 1.86 Å (O–H···O 154°)", "H4 and H7": "1 O at 0.98 to 0.99 Å, facing 1 O at 1.64 to 1.72 Å (O–H···O 169 to 174°)"}, "shortest_distances_of_other_pairs_Å": {"Sr–C": 3.53}, "lowest_mixture_of_other_formulas": [{"formula": "NH4CH2O2N", "space_group": "Ibam", "share_of_atoms": 0.569, "formation_energy_eV_per_atom": -0.731, "structure_is_from": "the Materials Project"}, {"formula": "SrCO3", "space_group": "Pnma", "share_of_atoms": 0.172, "formation_energy_eV_per_atom": -2.512, "structure_is_from": "the Materials Project"}, {"formula": "N2", "space_group": "P4_2/mnm", "share_of_atoms": 0.138, "formation_energy_eV_per_atom": -0.047, "structure_is_from": "the Materials Project"}, {"formula": "C3H6N6", "space_group": "P2_1/c", "share_of_atoms": 0.086, "formation_energy_eV_per_atom": -0.23}, {"formula": "C", "share_of_atoms": 0.035}], "energy_above_that_mixture_meV_per_atom": 248}, "measured": ["The calculation began from the structure of COD 7037854 (doi:10.1039/c5dt04731e).", "Measured: volume 9.76 Å³/atom (153 K, diffraction)."], "notes_on_the_results": {"notes": ["DFT reaches this structure both by itself and after a learned potential has taken the relaxation's first steps. No distortion of lower symmetry was looked for, except any that an order of spins or orbitals brings, so the crystal may be unstable against one.", "Through its 8 O and 1 N, Sr shares edges with 3 Sr. That count leaves out C.", "The strongest bonds, judged by their lengths, form chains, and the shortest contact between those is O–H at 1.64 Å. Between atoms other than H it is O–O at 2.62 Å.", "The relaxed crystal is itself among the listed phases, and the Materials Project or the COD lists a sample in its space group.", "No moments survive from a start with parallel spins.", "The band gap is indirect, from the zone-boundary point k = (0, 0.5, 0) to the zone-boundary point k = (0.5, 0.5, 0.5). The least direct gap lies at a point near k = (0.6, 0.4, 0.28). Here k is in the reciprocal axes of the conventional cell."]}, "run_times": {"relaxation_and_ground_state": ["The learned potential PET-MAD, first guess at the structure, which DFT may not use (58 atoms): 34 s on 4 vCPUs (Intel Xeon).", "r²SCAN+rVV10 single point, 2 runs (58 atoms, 18 k-points, spin-polarised): 13 to 16 s each on 16 vCPUs (AMD EPYC).", "r²SCAN+rVV10 relaxation, 5 runs (58 atoms): from 15 s (18 k-points, 2 steps) to 58 s (18 k-points, 20 steps) on 16 vCPUs (AMD EPYC), summing to 2.6 min.", "r²SCAN+rVV10 single point with band energies, 2 runs (58 atoms, 18 k-points): 26 s (bands at 67 k-points) and 27 s (bands at 92 k-points) on 16 vCPUs (AMD EPYC).", "Together these used 66 vCPU-minutes."]}}